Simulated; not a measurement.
{"series": "On surfaces of Al₂O₃ that end in a halide, GeCl₄ hands one Cl to a metal atom, and leaves with one of the surface's halogen atoms", "what_changes": "the face or the site", "about": "These values are gathered from the members' own records, and the series may have further members that aren't given here. A pair of members is compared in the methods that have both. The methods disagree on it if two put it in opposite orders, each by more than any stated margin, and it's otherwise too close to tell if one is within that margin. Signs are counted likewise. A percentage is null where the mean size is within the margin. Agreement between methods doesn't show that they're right.", "quantities": [{"quantity": "the barrier from the lowest earlier minimum on the surface to the saddle, in eV", "methods_and_checks": ["A model of a step in thermal atomic layer etching. Materials and reagents are varied systematically, so this pair needn't be a known or workable etch. A star marks what is bound to the surface. Each gas is the one written molecule, though some would condense or form dimers, as those of Al and Ga do strongly. Plane-wave PAW DFT on slabs in the DFT code, with no zero-point terms. A learned potential proposed the structures, r²SCAN+rVV10 converged them, and any other method is a single point on those. This sort missed our check against the temperatures at which chlorosilanes begin to exchange Cl for F on fluoride powders, which tests only an order. Over 14 cases, the path's highest point over the free reagent in r²SCAN+rVV10 put 16 of 22 like pairs (73%) in the measured order, where the mark was 75% and chance gives 50%. No other reagent or sort of surface was tested. Si(CH₃)₄, which doesn't react, lay above SiCl₄ on 5 of the 5 fluorides that have both values, where the mark was 5 of 6. No single step's measured barrier was found. RPBE has no dispersion term, so can put a state that dispersion binds, as it does a large adsorbed molecule, far too high. The methods' agreement is therefore also counted without it. A search with twice the effort and another seed led DFT to a highest saddle or a product over 0.1 eV lower in 8 of 28 repeated cases (by up to 1.19 eV), and to another sort of outcome in 3. On bare oxides alone, it found a lower one in 4 of 7. "], "members": [{"member": "amorphous Al₂O₃ with 7.2 F per nm²", "note": "F* + GeCl₄ → Cl* + GeFCl₃. Ge goes to a terminal F of the same Al atom. In r²SCAN+rVV10 this path's own products lie 0.4 eV above the saddle. It's on the prepared surface, which can rebuild to a lower form. Its own record lists a doubt.", "r²SCAN+rVV10": 0.55, "HSE06-D3(BJ)": 0.68, "rev-vdW-DF2": 0.59, "RPBE": 0.7, "ωB97M-V": 0.67}, {"member": "fluorinated α-Al₂O₃(0001), with 10.2 F per nm²", "note": "F* + GeCl₄ → Cl* + GeFCl₃. Ge goes to a terminal F of the same Al atom. In r²SCAN+rVV10 this path's own products lie 0.3 eV above the saddle. It's on the prepared surface, which can rebuild to a lower form. Its own record lists a doubt.", "r²SCAN+rVV10": 0.43, "HSE06-D3(BJ)": 0.45, "rev-vdW-DF2": 0.4, "RPBE": 0.44, "ωB97M-V": 0.48}, {"member": "fluorinated α-Al₂O₃(0001), with 15.3 F per nm²", "note": "F* + GeCl₄ → Cl* + GeFCl₃. Ge goes to a bridging F of the same Al atom. The path also pulls the metal atom from its site. In r²SCAN+rVV10 another proposed path, which wasn't followed, has a saddle 0.5 eV lower. Its path ends far above the lowest product."}], "agreement": {"margin": 0.03, "all methods but RPBE": {"on_each_member's_sign": {"agree": 2, "disagree": 0}, "on_each_pair's_order": {"agree": 1, "disagree": 0}}, "all methods": {"on_each_member's_sign": {"agree": 2, "disagree": 0}, "on_each_pair's_order": {"agree": 1, "disagree": 0}}, "HSE06-D3(BJ) against r²SCAN+rVV10": {"on_each_member's_sign": {"agree": 2, "disagree": 0}, "on_each_pair's_order": {"agree": 1, "disagree": 0}, "mean_difference": 0.075, "mean_absolute_difference_as_percent_of_the_mean_size": 15.3, "mean_absolute_difference_in_changes_between_members_as_percent_of_their_mean_size": 91.7}, "rev-vdW-DF2 against r²SCAN+rVV10": {"on_each_member's_sign": {"agree": 2, "disagree": 0}, "on_each_pair's_order": {"agree": 1, "disagree": 0}, "mean_difference": 0.005, "mean_absolute_difference_as_percent_of_the_mean_size": 7.1, "mean_absolute_difference_in_changes_between_members_as_percent_of_their_mean_size": 58.3}, "ωB97M-V against r²SCAN+rVV10": {"on_each_member's_sign": {"agree": 2, "disagree": 0}, "on_each_pair's_order": {"agree": 1, "disagree": 0}, "mean_difference": 0.085, "mean_absolute_difference_as_percent_of_the_mean_size": 17.3, "mean_absolute_difference_in_changes_between_members_as_percent_of_their_mean_size": 58.3}, "RPBE against r²SCAN+rVV10": {"on_each_member's_sign": {"agree": 2, "disagree": 0}, "on_each_pair's_order": {"agree": 1, "disagree": 0}, "mean_difference": 0.08, "mean_absolute_difference_as_percent_of_the_mean_size": 16.3, "mean_absolute_difference_in_changes_between_members_as_percent_of_their_mean_size": 116.7}}}, {"quantity": "the largest rise on the whole way from the reactants to the products, any desorption included, in eV", "methods_and_checks": ["A model of a step in thermal atomic layer etching. Materials and reagents are varied systematically, so this pair needn't be a known or workable etch. A star marks what is bound to the surface. Each gas is the one written molecule, though some would condense or form dimers, as those of Al and Ga do strongly. Plane-wave PAW DFT on slabs in the DFT code, with no zero-point terms. A learned potential proposed the structures, r²SCAN+rVV10 converged them, and any other method is a single point on those. This sort missed our check against the temperatures at which chlorosilanes begin to exchange Cl for F on fluoride powders, which tests only an order. Over 14 cases, the path's highest point over the free reagent in r²SCAN+rVV10 put 16 of 22 like pairs (73%) in the measured order, where the mark was 75% and chance gives 50%. No other reagent or sort of surface was tested. Si(CH₃)₄, which doesn't react, lay above SiCl₄ on 5 of the 5 fluorides that have both values, where the mark was 5 of 6. No single step's measured barrier was found. RPBE has no dispersion term, so can put a state that dispersion binds, as it does a large adsorbed molecule, far too high. The methods' agreement is therefore also counted without it. A search with twice the effort and another seed led DFT to a highest saddle or a product over 0.1 eV lower in 8 of 28 repeated cases (by up to 1.19 eV), and to another sort of outcome in 3. On bare oxides alone, it found a lower one in 4 of 7. "], "members": [{"member": "amorphous Al₂O₃ with 7.2 F per nm²", "note": "F* + GeCl₄ → Cl* + GeFCl₃. Ge goes to a terminal F of the same Al atom. In r²SCAN+rVV10 this path's own products lie 0.4 eV above the saddle. It's on the prepared surface, which can rebuild to a lower form. Its own record lists a doubt.", "r²SCAN+rVV10": 0.91, "HSE06-D3(BJ)": 1.02, "rev-vdW-DF2": 0.86, "RPBE": 0.91, "ωB97M-V": 0.94}, {"member": "fluorinated α-Al₂O₃(0001), with 10.2 F per nm²", "note": "F* + GeCl₄ → Cl* + GeFCl₃. Ge goes to a terminal F of the same Al atom. In r²SCAN+rVV10 this path's own products lie 0.3 eV above the saddle. It's on the prepared surface, which can rebuild to a lower form. In r²SCAN+rVV10 it is the leaving molecule's desorption (with any later settling of the surface), after the exchange, from the most strongly bound state that a separate search found, into which no path was calculated. Along the path alone it's 0.74 eV. Its own record lists a doubt.", "r²SCAN+rVV10": 0.94, "HSE06-D3(BJ)": 0.9, "rev-vdW-DF2": 0.73, "RPBE": 0.99, "ωB97M-V": 0.94}, {"member": "fluorinated α-Al₂O₃(0001), with 15.3 F per nm²", "note": "F* + GeCl₄ → Cl* + GeFCl₃. Ge goes to a bridging F of the same Al atom. The path also pulls the metal atom from its site. In r²SCAN+rVV10 another proposed path, which wasn't followed, has a saddle 0.5 eV lower. Its path ends far above the lowest product."}], "agreement": {"margin": 0.03, "all methods but RPBE": {"on_each_member's_sign": {"agree": 2, "disagree": 0}, "on_each_pair's_order": {"agree": 0, "disagree": 0, "too_close_to_tell": 1}}, "all methods": {"on_each_member's_sign": {"agree": 2, "disagree": 0}, "on_each_pair's_order": {"agree": 0, "disagree": 1}}, "HSE06-D3(BJ) against r²SCAN+rVV10": {"on_each_member's_sign": {"agree": 2, "disagree": 0}, "on_each_pair's_order": {"agree": 0, "disagree": 0, "too_close_to_tell": 1}, "mean_difference": 0.035, "mean_absolute_difference_as_percent_of_the_mean_size": 8.1, "mean_absolute_difference_in_changes_between_members_as_percent_of_their_mean_size": null}, "rev-vdW-DF2 against r²SCAN+rVV10": {"on_each_member's_sign": {"agree": 2, "disagree": 0}, "on_each_pair's_order": {"agree": 0, "disagree": 0, "too_close_to_tell": 1}, "mean_difference": -0.13, "mean_absolute_difference_as_percent_of_the_mean_size": 14.1, "mean_absolute_difference_in_changes_between_members_as_percent_of_their_mean_size": null}, "ωB97M-V against r²SCAN+rVV10": {"on_each_member's_sign": {"agree": 2, "disagree": 0}, "on_each_pair's_order": {"agree": 0, "disagree": 0, "too_close_to_tell": 1}, "mean_difference": 0.015, "mean_absolute_difference_as_percent_of_the_mean_size": 1.6, "mean_absolute_difference_in_changes_between_members_as_percent_of_their_mean_size": null}, "RPBE against r²SCAN+rVV10": {"on_each_member's_sign": {"agree": 2, "disagree": 0}, "on_each_pair's_order": {"agree": 0, "disagree": 0, "too_close_to_tell": 1}, "mean_difference": 0.025, "mean_absolute_difference_as_percent_of_the_mean_size": 2.7, "mean_absolute_difference_in_changes_between_members_as_percent_of_their_mean_size": null}}}, {"quantity": "the saddle's energy from the gas, in eV", "methods_and_checks": ["A model of a step in thermal atomic layer etching. Materials and reagents are varied systematically, so this pair needn't be a known or workable etch. A star marks what is bound to the surface. Each gas is the one written molecule, though some would condense or form dimers, as those of Al and Ga do strongly. Plane-wave PAW DFT on slabs in the DFT code, with no zero-point terms. A learned potential proposed the structures, r²SCAN+rVV10 converged them, and any other method is a single point on those. This sort missed our check against the temperatures at which chlorosilanes begin to exchange Cl for F on fluoride powders, which tests only an order. Over 14 cases, the path's highest point over the free reagent in r²SCAN+rVV10 put 16 of 22 like pairs (73%) in the measured order, where the mark was 75% and chance gives 50%. No other reagent or sort of surface was tested. Si(CH₃)₄, which doesn't react, lay above SiCl₄ on 5 of the 5 fluorides that have both values, where the mark was 5 of 6. No single step's measured barrier was found. RPBE has no dispersion term, so can put a state that dispersion binds, as it does a large adsorbed molecule, far too high. The methods' agreement is therefore also counted without it. A search with twice the effort and another seed led DFT to a highest saddle or a product over 0.1 eV lower in 8 of 28 repeated cases (by up to 1.19 eV), and to another sort of outcome in 3. On bare oxides alone, it found a lower one in 4 of 7. "], "members": [{"member": "amorphous Al₂O₃ with 7.2 F per nm²", "note": "F* + GeCl₄ → Cl* + GeFCl₃. Ge goes to a terminal F of the same Al atom. In r²SCAN+rVV10 this path's own products lie 0.4 eV above the saddle. It's on the prepared surface, which can rebuild to a lower form. Its own record lists a doubt.", "r²SCAN+rVV10": -0.05, "HSE06-D3(BJ)": -0.03, "rev-vdW-DF2": 0.1, "RPBE": 0.91, "ωB97M-V": 0.04}, {"member": "fluorinated α-Al₂O₃(0001), with 10.2 F per nm²", "note": "F* + GeCl₄ → Cl* + GeFCl₃. Ge goes to a terminal F of the same Al atom. In r²SCAN+rVV10 this path's own products lie 0.3 eV above the saddle. It's on the prepared surface, which can rebuild to a lower form. Its own record lists a doubt.", "r²SCAN+rVV10": -0.04, "HSE06-D3(BJ)": -0.03, "rev-vdW-DF2": 0.1, "RPBE": 0.99, "ωB97M-V": 0.01}, {"member": "fluorinated α-Al₂O₃(0001), with 15.3 F per nm²", "note": "F* + GeCl₄ → Cl* + GeFCl₃. Ge goes to a bridging F of the same Al atom. The path also pulls the metal atom from its site. In r²SCAN+rVV10 another proposed path, which wasn't followed, has a saddle 0.5 eV lower. Its path ends far above the lowest product."}], "agreement": {"margin": 0.03, "all methods but RPBE": {"on_each_member's_sign": {"agree": 0, "disagree": 2}, "on_each_pair's_order": {"agree": 0, "disagree": 0, "too_close_to_tell": 1}}, "all methods": {"on_each_member's_sign": {"agree": 0, "disagree": 2}, "on_each_pair's_order": {"agree": 0, "disagree": 0, "too_close_to_tell": 1}}, "HSE06-D3(BJ) against r²SCAN+rVV10": {"on_each_member's_sign": {"agree": 0, "disagree": 0, "too_close_to_tell": 2}, "on_each_pair's_order": {"agree": 0, "disagree": 0, "too_close_to_tell": 1}, "mean_difference": 0.015, "mean_absolute_difference_as_percent_of_the_mean_size": 33.3, "mean_absolute_difference_in_changes_between_members_as_percent_of_their_mean_size": null}, "rev-vdW-DF2 against r²SCAN+rVV10": {"on_each_member's_sign": {"agree": 0, "disagree": 2}, "on_each_pair's_order": {"agree": 0, "disagree": 0, "too_close_to_tell": 1}, "mean_difference": 0.145, "mean_absolute_difference_as_percent_of_the_mean_size": 322.2, "mean_absolute_difference_in_changes_between_members_as_percent_of_their_mean_size": null}, "ωB97M-V against r²SCAN+rVV10": {"on_each_member's_sign": {"agree": 0, "disagree": 1, "too_close_to_tell": 1}, "on_each_pair's_order": {"agree": 0, "disagree": 0, "too_close_to_tell": 1}, "mean_difference": 0.07, "mean_absolute_difference_as_percent_of_the_mean_size": 155.6, "mean_absolute_difference_in_changes_between_members_as_percent_of_their_mean_size": null}, "RPBE against r²SCAN+rVV10": {"on_each_member's_sign": {"agree": 0, "disagree": 2}, "on_each_pair's_order": {"agree": 0, "disagree": 0, "too_close_to_tell": 1}, "mean_difference": 0.995, "mean_absolute_difference_as_percent_of_the_mean_size": 2211.1, "mean_absolute_difference_in_changes_between_members_as_percent_of_their_mean_size": null}}}, {"quantity": "the adsorption energy, in eV", "methods_and_checks": ["A model of a step in thermal atomic layer etching. Materials and reagents are varied systematically, so this pair needn't be a known or workable etch. A star marks what is bound to the surface. Each gas is the one written molecule, though some would condense or form dimers, as those of Al and Ga do strongly. Plane-wave PAW DFT on slabs in the DFT code, with no zero-point terms. A learned potential proposed the structures, r²SCAN+rVV10 converged them, and any other method is a single point on those. This sort missed our check against the temperatures at which chlorosilanes begin to exchange Cl for F on fluoride powders, which tests only an order. Over 14 cases, the path's highest point over the free reagent in r²SCAN+rVV10 put 16 of 22 like pairs (73%) in the measured order, where the mark was 75% and chance gives 50%. No other reagent or sort of surface was tested. Si(CH₃)₄, which doesn't react, lay above SiCl₄ on 5 of the 5 fluorides that have both values, where the mark was 5 of 6. No single step's measured barrier was found. RPBE has no dispersion term, so can put a state that dispersion binds, as it does a large adsorbed molecule, far too high. The methods' agreement is therefore also counted without it. A search with twice the effort and another seed led DFT to a highest saddle or a product over 0.1 eV lower in 8 of 28 repeated cases (by up to 1.19 eV), and to another sort of outcome in 3. On bare oxides alone, it found a lower one in 4 of 7. "], "members": [{"member": "amorphous Al₂O₃ with 7.2 F per nm²", "note": "F* + GeCl₄ → Cl* + GeFCl₃. It's on the prepared surface, which can rebuild to a lower form. Its own record lists a doubt.", "r²SCAN+rVV10": -0.6, "HSE06-D3(BJ)": -0.72, "rev-vdW-DF2": -0.5, "RPBE": 0.21, "ωB97M-V": -0.63}, {"member": "fluorinated α-Al₂O₃(0001), with 10.2 F per nm²", "note": "F* + GeCl₄ → Cl* + GeFCl₃. It's on the prepared surface, which can rebuild to a lower form. Its own record lists a doubt.", "r²SCAN+rVV10": -0.46, "HSE06-D3(BJ)": -0.48, "rev-vdW-DF2": -0.3, "RPBE": 0.55, "ωB97M-V": -0.47}, {"member": "fluorinated α-Al₂O₃(0001), with 15.3 F per nm²", "note": "F* + GeCl₄ → Cl* + GeFCl₃. Its own record lists a doubt.", "r²SCAN+rVV10": -0.3, "HSE06-D3(BJ)": -0.43, "rev-vdW-DF2": -0.26, "RPBE": 0.16, "ωB97M-V": -0.33}], "agreement": {"margin": 0.03, "all methods but RPBE": {"on_each_member's_sign": {"agree": 3, "disagree": 0}, "on_each_pair's_order": {"agree": 3, "disagree": 0}}, "all methods": {"on_each_member's_sign": {"agree": 0, "disagree": 3}, "on_each_pair's_order": {"agree": 1, "disagree": 2}}, "HSE06-D3(BJ) against r²SCAN+rVV10": {"on_each_member's_sign": {"agree": 3, "disagree": 0}, "on_each_pair's_order": {"agree": 3, "disagree": 0}, "mean_difference": -0.09, "mean_absolute_difference_as_percent_of_the_mean_size": 19.9, "mean_absolute_difference_in_changes_between_members_as_percent_of_their_mean_size": 36.7}, "rev-vdW-DF2 against r²SCAN+rVV10": {"on_each_member's_sign": {"agree": 3, "disagree": 0}, "on_each_pair's_order": {"agree": 3, "disagree": 0}, "mean_difference": 0.1, "mean_absolute_difference_as_percent_of_the_mean_size": 22.1, "mean_absolute_difference_in_changes_between_members_as_percent_of_their_mean_size": 40.0}, "ωB97M-V against r²SCAN+rVV10": {"on_each_member's_sign": {"agree": 3, "disagree": 0}, "on_each_pair's_order": {"agree": 3, "disagree": 0}, "mean_difference": -0.0233, "mean_absolute_difference_as_percent_of_the_mean_size": 5.1, "mean_absolute_difference_in_changes_between_members_as_percent_of_their_mean_size": 6.7}, "RPBE against r²SCAN+rVV10": {"on_each_member's_sign": {"agree": 0, "disagree": 3}, "on_each_pair's_order": {"agree": 1, "disagree": 2}, "mean_difference": 0.76, "mean_absolute_difference_as_percent_of_the_mean_size": 167.6, "mean_absolute_difference_in_changes_between_members_as_percent_of_their_mean_size": 183.3}}}, {"quantity": "the reaction energy, in eV", "methods_and_checks": ["A model of a step in thermal atomic layer etching. Materials and reagents are varied systematically, so this pair needn't be a known or workable etch. A star marks what is bound to the surface. Each gas is the one written molecule, though some would condense or form dimers, as those of Al and Ga do strongly. Plane-wave PAW DFT on slabs in the DFT code, with no zero-point terms. A learned potential proposed the structures, r²SCAN+rVV10 converged them, and any other method is a single point on those. This sort missed our check against the temperatures at which chlorosilanes begin to exchange Cl for F on fluoride powders, which tests only an order. Over 14 cases, the path's highest point over the free reagent in r²SCAN+rVV10 put 16 of 22 like pairs (73%) in the measured order, where the mark was 75% and chance gives 50%. No other reagent or sort of surface was tested. Si(CH₃)₄, which doesn't react, lay above SiCl₄ on 5 of the 5 fluorides that have both values, where the mark was 5 of 6. No single step's measured barrier was found. RPBE has no dispersion term, so can put a state that dispersion binds, as it does a large adsorbed molecule, far too high. The methods' agreement is therefore also counted without it. A search with twice the effort and another seed led DFT to a highest saddle or a product over 0.1 eV lower in 8 of 28 repeated cases (by up to 1.19 eV), and to another sort of outcome in 3. On bare oxides alone, it found a lower one in 4 of 7. "], "members": [{"member": "amorphous Al₂O₃ with 7.2 F per nm²", "note": "F* + GeCl₄ → Cl* + GeFCl₃. It's on the prepared surface, which can rebuild to a lower form. Its own record lists a doubt.", "r²SCAN+rVV10": 0.31, "HSE06-D3(BJ)": 0.3, "rev-vdW-DF2": 0.36, "RPBE": 0.38, "ωB97M-V": 0.3}, {"member": "fluorinated α-Al₂O₃(0001), with 10.2 F per nm²", "note": "F* + GeCl₄ → Cl* + GeFCl₃. It's on the prepared surface, which can rebuild to a lower form. Its own record lists a doubt.", "r²SCAN+rVV10": 0.28, "HSE06-D3(BJ)": 0.26, "rev-vdW-DF2": 0.32, "RPBE": 0.35, "ωB97M-V": 0.27}, {"member": "fluorinated α-Al₂O₃(0001), with 15.3 F per nm²", "note": "F* + GeCl₄ → Cl* + GeFCl₃. The surface after is in the lowest form that was found with the ligand on that atom, and not the path's own. Its own record lists a doubt.", "r²SCAN+rVV10": 1.22, "rev-vdW-DF2": 1.22, "RPBE": 1.39, "HSE06-D3(BJ)": 1.13, "ωB97M-V": 1.17}], "agreement": {"margin": 0.03, "all methods but RPBE": {"on_each_member's_sign": {"agree": 3, "disagree": 0}, "on_each_pair's_order": {"agree": 2, "disagree": 0, "too_close_to_tell": 1}}, "all methods": {"on_each_member's_sign": {"agree": 3, "disagree": 0}, "on_each_pair's_order": {"agree": 2, "disagree": 0, "too_close_to_tell": 1}}, "HSE06-D3(BJ) against r²SCAN+rVV10": {"on_each_member's_sign": {"agree": 3, "disagree": 0}, "on_each_pair's_order": {"agree": 2, "disagree": 0, "too_close_to_tell": 1}, "mean_difference": -0.04, "mean_absolute_difference_as_percent_of_the_mean_size": 6.6, "mean_absolute_difference_in_changes_between_members_as_percent_of_their_mean_size": 8.5}, "rev-vdW-DF2 against r²SCAN+rVV10": {"on_each_member's_sign": {"agree": 3, "disagree": 0}, "on_each_pair's_order": {"agree": 2, "disagree": 0, "too_close_to_tell": 1}, "mean_difference": 0.03, "mean_absolute_difference_as_percent_of_the_mean_size": 5.0, "mean_absolute_difference_in_changes_between_members_as_percent_of_their_mean_size": 5.3}, "ωB97M-V against r²SCAN+rVV10": {"on_each_member's_sign": {"agree": 3, "disagree": 0}, "on_each_pair's_order": {"agree": 2, "disagree": 0, "too_close_to_tell": 1}, "mean_difference": -0.0233, "mean_absolute_difference_as_percent_of_the_mean_size": 3.9, "mean_absolute_difference_in_changes_between_members_as_percent_of_their_mean_size": 4.3}, "RPBE against r²SCAN+rVV10": {"on_each_member's_sign": {"agree": 3, "disagree": 0}, "on_each_pair's_order": {"agree": 2, "disagree": 0, "too_close_to_tell": 1}, "mean_difference": 0.103, "mean_absolute_difference_as_percent_of_the_mean_size": 17.1, "mean_absolute_difference_in_changes_between_members_as_percent_of_their_mean_size": 10.6}}}]}